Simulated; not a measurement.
{"formula": "CoMnSe2", "space_group": "P-4m2", "property": "piezoelectric response", "method": {"name": "r²SCAN+U+rVV10 (U = 2.3 eV on Co and 1.7 eV on Mn), from the Berry phases and stresses of strained cells, the Born charges and the vibrations at Γ, at 0 K, with those charges from Berry phases, and with the electronic permittivity in HSE06, in its magnetic order", "program": "dft", "known_error": "In our tests of r²SCAN on three crystals like wurtzite, d₃₃ was 2 to 20% from the measured one, and a soft crystal's coefficients, or those whose electrons' and atoms' parts largely cancel, can be much further off; none of those tests was on a magnet or was in r²SCAN+U+rVV10."}, "notes": ["Perturbation theory here doesn't take r²SCAN with spin, so the electronic permittivity, on which k² and g rest in part, is HSE06's. In our tests HSE06's electronic permittivity was 5% below the measured one in MnO, and 7 to 25% below PBEsol+U's in four oxides.", "The coefficients are the independent ones of one domain, in Voigt's notation, with x along a and y in the plane of a and b. e is for a held strain, and d for a free crystal. Both change sign in the inverted crystal.", "HSE06, or a U, can also open a gap in a crystal that is really a metal, and an insulator's response then doesn't apply to it.", "The remaining notes are on the crystal's structure and ground state.", "Without a U, r²SCAN+rVV10 can turn an insulating sulfide or selenide with moments into a metal, as r²SCAN did GaV₄S₈ in our tests, though most such metals had no gap in HSE06 either.", "r²SCAN+rVV10 can give a metal moments that are too large, or that the real one lacks, and can choose the wrong order.", "r²SCAN puts the magnetic metals Cr, Fe and Co too low in energy beside many of their compounds, so this crystal's energy above the hull may be too high."], "caution": "The crystal's structure or ground state is in some doubt; see the notes after the results.", "values": {"largest_longitudinal_e_C_per_m2": 0.2, "largest_longitudinal_d_pC_per_N": 6.3, "largest_shear_d_pC_per_N": 10.9, "size_of_hydrostatic_d_pC_per_N": 0.0, "largest_longitudinal_g_mV_m_per_N": 75.6, "largest_thickness_coupling_k2_percent": 1.0, "largest_shear_thickness_coupling_k2_percent": 2.6, "largest_clamped_film_e31f_C_per_m2": 0.22, "largest_harvesting_figure_GPa": 0.7, "e_C_per_m2": {"e15": 0.17, "e31": 0.18}, "d_pC_per_N": {"d15": 10.9, "d31": 5.3}, "elastic_constants_GPa": {"C11": 63.4, "C12": 30.1, "C13": 19.7, "C33": 19.5, "C44": 16.0, "C66": 30.1}}, "structure": {"cell": {"a": 4.071, "c": 5.292}, "sites": [["Co", "1a", 0, 0, 0], ["Mn", "1b", 0.5, 0.5, 0], ["Se", "2g", 0, 0.5, 0.2631]], "relaxed_in": "r²SCAN+rVV10", "starting_structure": "a calculated one from the Alexandria database"}, "ground_state": {"method": "r²SCAN+rVV10", "program": "dft", "energy_above_hull_meV_per_atom": 111, "magnetic_order": "ferrimagnetic"}, "notes_on_the_results": {"notes": ["In r²SCAN+rVV10 the gap is under 0.3 eV, so the crystal was relaxed again in r²SCAN+U+rVV10, with a U of 2.3 eV on Co and 1.7 eV on Mn. These results are for that crystal, and the structure that is given is the one from which it began. The new cell is 4.4% larger, and its gap on the k-mesh is 1.23 eV.", "The longitudinal e is largest in size along (x, y, z) = (0.82, 0.00, 0.58), at +0.20 C/m². Of that, +0.17 comes from the electrons with the atoms held, and +0.03 from the atoms' shifts.", "A plate's most nearly longitudinal thickness vibration has a coupling k² of up to 1.0%, with the plate's normal along (x, y, z) = (0.65, 0.00, 0.76). Along it, the static permittivity with the cell held is 8.0, and the stiffness against stretching is 43 GPa. A shear thickness vibration's k² is up to 2.6%, with the normal along (x, y, z) = (0.45, 0.45, 0.77). Its motion is along (x, y, z) = (0.71, −0.71, 0.00), with an e of 0.17 C/m² in size and a stiffness at zero field of 16.3 GPa. The static permittivity along that normal is 7.8.", "In a film that its substrate holds in the plane, the transverse coefficient e₃₁,f, which is the charge on its faces for a stretch in the plane, is up to 0.22 C/m² in size, with the film's normal along (x, y, z) = (0.69, 0.00, 0.73). With that normal, e₃₁,f is −0.22 C/m² for a stretch along (x, y, z) = (0.00, 1.00, 0.00), against −0.13 for one across that. Of the −0.22, −0.10 comes from the electrons with the atoms held, and −0.12 from the atoms' shifts, which follow the vibration at 236 cm⁻¹ (62% Mn and 36% Se, by kinetic energy). The harvesting figure e₃₁,f²/ε is up to 0.70 GPa, with the normal along (x, y, z) = (0.63, 0.00, 0.78), where the film's relative permittivity is 7.9.", "In size, the largest longitudinal d is 6.3 pC/N, along (x, y, z) = (0.82, 0.00, 0.58). The largest voltage coefficient g of a plate with electrodes on its faces, which is d over the free crystal's permittivity, both along its normal, is 75.6 mV m/N, along (x, y, z) = (0.75, 0.00, 0.67). The largest shear coefficient of any cut is 10.9 pC/N in size, with the field along a, and the shear in a plane that contains the field. The crystal isn't polar, so an equal pressure on all sides gives no polarisation.", "The crystal has no gap in r²SCAN+rVV10, and a separate run found one of 1.20 eV in HSE06.", "For comparison, the crystal was relaxed again and calculated wholly in PBEsol, with a U of 3.32 eV on Co and 3.9 eV on Mn, without dispersion forces. Against the new cell's, its volume there is 0.3% larger. Its gap on the k-mesh is then 0.67 eV. That gives a largest longitudinal e of 0.18 C/m² and d of 8.4 pC/N. That relaxation, and any run in PBEsol with phonons or Berry phases, count in this record's times, but not in its values.", "The remaining notes are on the crystal's structure and ground state.", "The crystal's relaxation moved far from the starting structure.", "Another structure of this formula, one from the Materials Project in space group P-3m1, lies 41 meV per atom below the crystal."]}, "run_times": {"this_property": ["r²SCAN+U+rVV10 single point, 4 runs (4 atoms, spin-polarised): from 6 s (96 k-points) to 7 s (54 k-points, light settings) on 4 vCPUs (Intel Xeon), summing to 26 s.", "r²SCAN+U+rVV10 search for the lowest filling of the orbitals, 2 runs (4 atoms, 32 k-points, spin-polarised, light settings): 8 to 19 s each on 4 vCPUs (Intel Xeon).", "r²SCAN+U+rVV10 relaxation (4 atoms, 200 k-points, spin-polarised, 8 steps): 25 s on 4 vCPUs (Intel Xeon).", "r²SCAN+U+rVV10 relaxation (4 atoms, 392 k-points, spin-polarised, 2 steps): 6 s on 16 vCPUs (Intel Xeon).", "r²SCAN+U+rVV10 single point with band energies, 3 runs (4 atoms, 392 k-points, spin-polarised): from 13 s (bands at 6 k-points) to 17 s (bands at 91 k-points) on 4 vCPUs (Intel Xeon), summing to 45 s.", "r²SCAN+U+rVV10 finite-difference Γ-point phonons with their ground state (4 atoms, 150 k-points, spin-polarised): 51 s on 16 vCPUs (Intel Xeon).", "r²SCAN+U+rVV10 single point with Berry-phase polarisation, 13 runs (4 atoms, spin-polarised): from 12 s (294 k-points) to 47 s (448 k-points) on 4 vCPUs (Intel Xeon), summing to 5.5 min.", "HSE06 single point (4 atoms, 48 k-points, spin-polarised): 29 s on 16 vCPUs (Intel Xeon).", "HSE06 DFPT permittivity and Born charges with their ground state (4 atoms, 48 k-points, further k-points of its own for the field's response, spin-polarised): 6.2 min on 16 vCPUs (Intel Xeon).", "PBEsol+U single point, 5 runs (4 atoms, spin-polarised): from 5 s (96 k-points) to 10 s (512 k-points) on 4 vCPUs (Intel Xeon), summing to 32 s.", "PBEsol+U search for the lowest filling of the orbitals, 2 runs (4 atoms, 32 k-points, spin-polarised, light settings): 3 to 10 s each on 4 vCPUs (Intel Xeon).", "PBEsol+U relaxation, 2 runs (4 atoms, spin-polarised): 13 s (392 k-points, 2 steps) and 18 s (192 k-points, 8 steps) on 4 vCPUs (Intel Xeon).", "PBEsol+U single point with band energies, 3 runs (4 atoms, 392 k-points, spin-polarised): from 9 s (bands at 34 k-points) to 13 s (bands at 141 k-points) on 4 vCPUs (Intel Xeon), summing to 31 s.", "PBEsol+U DFPT Γ-point phonons, permittivity and Born charges with their ground state (4 atoms, 256 k-points, further k-points of its own for the field's response, spin-polarised): 34 s on 16 vCPUs (Intel Xeon).", "PBEsol+U single point with Berry-phase polarisation, 5 runs (4 atoms, 448 k-points, spin-polarised): 12 to 25 s each on 4 vCPUs (Intel Xeon), summing to 90 s.", "Together these used 2.9 vCPU-hours."]}}